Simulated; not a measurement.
{"material": "Hf₅Ge₃ on InAlP₂(001)", "family": "metallic compounds on III–V and II–VI semiconductors", "design": {"semiconductor": "InAlP2", "face": "(001)", "contact": "Hf5Ge3"}, "name": "Hf₅Ge₃ on InAlP₂(001)", "semiconductor": "InAlP2", "semiconductor_face": "(001)", "contact": "Hf5Ge3", "contact_structure": "Mn₅Si₃ type", "contact_space_group": "P6_3/mcm", "spin": "none, so any magnetic order is left out", "terminating_element": null, "segregated_element": null, "method": "Periodic cells of alternating semiconductor and contact, each with two interfaces and its own orientation of the contact, which takes the strain. The learned potential PET-MAD chose each cell's endings and arrangement. Our DFT code then relaxed all but the semiconductor's middle in r²SCAN (with that build's own PAW datasets, at 480 eV). That build's own runs of the bulk crystals set its energies and levels against tables of the crystals' lattices, energies of formation and HSE06 band edges. Those tables and the comparison with measurements were made beforehand, with older builds of our DFT code. A barrier joins r²SCAN's Fermi level to the bulk's HSE06 band edges through the electrostatic potential in that middle, with spin–orbit coupling in the valence edge. It and the interface energy are means of the cell's two interfaces. The interface energy is against the bulk semiconductor and the strained contact, whose strain energy is the learned potential's, at the chemical potentials given, which are in the middle of any range that is left free, and against the pure element for any added atoms. That with no reservoir has each cell at the potentials that favour it least, of those that the two crystals allow with the difference between the two mixed elements held as given. A relaxation has settled once its forces are under 0.12 eV/Å and the next step promises under 0.03 eV, or once they are under 0.35 eV/Å and two steps have gained under 0.03 eV.", "check_against_measurements": {"summary": "This method failed its comparison with measurements on such contacts. Against 47 published barriers of cleanly laid contacts on III–V crystals, nearly all pure metals and two on an antimony-covered face, it was 0.30 eV off (root mean square), and 0.19 eV too low on average. The difference between two contacts on one crystal was 0.22 eV off, which is worse than the 0.17 eV of predicting none, though the difference between two semiconductors under one metal did beat that. These compounds, the ordered alloys and interface energies are unchecked. So these values are this method's, and aren't known to be a real contact's.", "properties": {}}, "notes": ["with one cell, the barrier is that of the arrangement found, and another search could give a different one", "every interface is clean and at 0 K; the search lets the outer 3 to 4 Å of each crystal mix, which for a reactive metal can take up most or all of the contact, as that may be only 11 Å thick", "the search is short and can miss the lowest arrangement, and the barriers have no image lowering or band bending", "the k-mesh is shifted to leave out the zone's centre, so states at a band's very edge aren't sampled; a negative barrier means that the Fermi level lies in the band, and its size is rough", "VASP supplied the band edges' small steps from the k-mesh to the true extrema, and the spin–orbit shift", "the two mixed elements' chemical potentials differ as the energies of formation of InP and AlP do, or as nearly as the contact allows", "InAlP₂ is an ordered crystal, which stands for the alloy with equal parts"], "caution": "Some of these results are doubtful; see the notes after them.", "electron_barrier_eV": 1.21, "hole_barrier_eV": 1.02, "hse06_band_gap_eV": 2.23, "interface_energy_J_per_m2": null, "interface_energy_with_no_reservoir_J_per_m2": null, "values_are": "means over the cells", "cells_without_a_result": 0, "barrier_standard_error_eV": 0.14, "barrier_standard_error_is": "from the 0.14 eV by which such a contact's cells usually scatter", "chemical_potentials_against_the_elements_eV": {"In": -0.36, "Al": -1.1, "P": -0.36, "Hf": -0.59, "Ge": -0.98}, "cells": [{"contact_face": "(10-10)", "contact_strains_percent": [7.0, 2.6], "area_angstrom2": 96.6, "formula": "Al23Ge21Hf41In24P55", "electron_barrier_eV": 1.21, "hole_barrier_eV": 1.02, "interface_energy_J_per_m2": null, "rough_electron_barriers_at_the_semiconductors_upper_and_lower_faces_from_the_field_in_its_middle_eV": [1.11, 1.31], "k_mesh": [6, 2, 1], "largest_force_eV_per_angstrom": 0.076, "relaxation_settled": true, "thickest_mixed_layer_angstrom": 0.5, "contact_atoms": 62, "contact_atoms_over_3.6_angstrom_from_the_semiconductors": 38, "structure_from_the_learned_potential": {"lattice_angstrom": [[4.012, 4.012, 0.0], [-12.035, 12.035, 0.0], [-4.268, 3.017, 37.097]], "species": ["Ge", "Ge", "Ge", "Ge", "Hf", "Hf", "Hf", "Hf", "Hf", "Hf", "Hf", "Hf", "P", "P", "P", "Hf", "Hf", "Hf", "Hf", "Ge", "P", "P", "P", "P", "In", "In", "In", "In", "In", "In", "P", "P", "P", "P", "P", "P", "Al", "Al", "Al", "Al", "Al", "Al", "P", "P", "P", "P", "P", "P", "In", "In", "In", "In", "In", "In", "P", "P", "P", "P", "P", "P", "Al", "Al", "Al", "Al", "Al", "Al", "P", "P", "P", "P", "P", "P", "In", "In", "In", "In", "In", "In", "P", "P", "P", "P", "P", "P", "Al", "Al", "Al", "Al", "Al", "Al", "P", "P", "P", "P", "P", "P", "In", "In", "In", "In", "In", "In", "P", "P", "P", "P", "P", "P", "Al", "Al", "Al", "Al", "Al", "Hf", "P", "P", "P", "P", "P", "P", "Hf", "Hf", "Hf", "Hf", "Hf", "Hf", "Hf", "Hf", "Ge", "Ge", "Ge", "Ge", "Ge", "Ge", "Ge", "Ge", "Hf", "Hf", "Hf", "Hf", "Hf", "Hf", "Hf", "Hf", "Ge", "Ge", "Hf", "Hf", "Hf", "Hf", "Ge", "Ge", "Hf", "Hf", "Hf", "Hf", "Hf", "Hf", "Hf", "Hf", "Ge", "Ge", "Ge", "Ge"], "cartesian_positions_angstrom": [[-5.643, 7.394, -15.031], [-7.242, 12.999, -15.011], [-1.246, 6.952, -15.004], [0.344, 1.362, -14.981], [-6.419, 10.194, -14.652], [-4.434, 12.222, -14.626], [1.538, 6.133, -14.562], [-0.504, 4.152, -14.562], [-3.198, 8.964, -13.993], [2.824, 2.955, -13.976], [-3.687, 5.397, -13.972], [-9.68, 11.426, -13.962], [1.121, 4.421, -12.536], [-4.758, 10.557, -12.54], [-8.037, 9.872, -12.54], [-6.018, 7.848, -12.381], [-6.803, 12.515, -12.378], [-0.891, 6.597, -12.376], [0.103, 1.723, -12.339], [-2.123, 3.714, -12.165], [-3.478, 7.21, -12.061], [-1.461, 9.158, -12.016], [-7.413, 15.19, -12.01], [-9.347, 13.234, -11.96], [-6.078, 9.801, -9.975], [2.047, 5.644, -9.961], [-2.123, 5.714, -9.898], [-6.073, 13.456, -9.745], [-6.065, 6.566, -9.736], [2.114, 2.636, -9.695], [0.016, 6.018, -8.392], [0.005, 2.041, -8.306], [-4.078, 10.039, -8.32], [-8.047, 10.044, -8.31], [-4.039, 5.994, -8.284], [-7.985, 14.073, -8.175], [-0.004, 4.041, -7.014], [-0.006, 7.993, -7.017], [-3.972, 8.041, -7.006], [-4.022, 12.044, -6.992], [-8.063, 12.033, -6.973], [0.039, 0.05, -6.961], [-6.029, 12.032, -5.696], [-10.026, 12.04, -5.656], [-1.988, 8.017, -5.696], [-6.001, 8.016, -5.714], [2.005, 4.025, -5.705], [-2.008, 4.015, -5.712], [-6.018, 10.03, -4.14], [-6.018, 14.041, -4.14], [-2.006, 6.018, -4.14], [-2.006, 10.03, -4.14], [-10.03, 14.041, -4.14], [2.006, 6.018, -4.14], [-4.012, 10.03, -2.588], [-8.024, 10.03, -2.588], [0.0, 6.018, -2.588], [-4.012, 6.018, -2.588], [-8.024, 14.041, -2.588], [-0.0, 2.006, -2.588], [-4.012, 12.035, -1.294], [-8.024, 12.035, -1.294], [0.0, 8.024, -1.294], [-4.012, 8.024, -1.294], [0.0, 0.0, -1.294], [-0.0, 4.012, -1.294], [-6.018, 12.035, 0.0], [-10.03, 12.035, 0.0], [-2.006, 8.024, 0.0], [-6.018, 8.024, 0.0], [2.006, 4.012, 0.0], [-2.006, 4.012, 0.0], [-6.018, 10.03, 1.552], [-6.018, 14.041, 1.552], [-2.006, 6.018, 1.552], [-2.006, 10.03, 1.552], [-10.03, 14.041, 1.552], [2.006, 6.018, 1.552], [-4.012, 10.03, 3.104], [-8.024, 10.03, 3.104], [0.0, 6.018, 3.104], [-4.012, 6.018, 3.104], [-8.024, 14.041, 3.104], [-0.0, 2.006, 3.104], [-4.012, 12.035, 4.398], [-8.024, 12.035, 4.398], [0.0, 8.024, 4.398], [-4.012, 8.024, 4.398], [0.0, 0.0, 4.398], [-0.0, 4.012, 4.398], [-6.003, 12.049, 5.678], [-10.006, 12.103, 5.726], [-2.03, 7.988, 5.687], [-6.037, 7.976, 5.696], [2.019, 4.021, 5.7], [-2.014, 3.99, 5.691], [-6.026, 10.026, 7.172], [-2.127, 9.967, 7.242], [-10.008, 10.06, 7.214], [-2.084, 5.982, 7.243], [-1.896, 1.992, 7.28], [2.035, 2.093, 7.358], [-0.02, 6.024, 8.76], [-4.155, 5.878, 8.774], [-7.97, 9.966, 8.787], [-4.131, 9.852, 8.839], [-7.88, 14.101, 8.87], [0.062, 1.89, 8.906], [-0.504, 3.949, 9.712], [-7.807, 12.037, 9.992], [-3.966, 11.899, 10.005], [-4.246, 7.796, 10.143], [-0.272, 7.938, 10.167], [-10.848, 11.034, 11.196], [-5.857, 12.518, 11.256], [-2.2, 4.068, 11.304], [-6.22, 7.376, 11.526], [-2.352, 7.721, 11.537], [-9.263, 13.139, 11.651], [-0.627, 0.678, 11.739], [-7.99, 8.514, 13.099], [-1.506, 5.829, 13.089], [-1.956, 2.247, 13.101], [-7.493, 11.938, 13.169], [-4.551, 7.348, 13.504], [-2.58, 9.398, 13.514], [-8.825, 15.035, 13.659], [-10.886, 13.092, 13.678], [0.423, 3.911, 13.945], [-5.429, 10.089, 13.933], [-10.009, 10.364, 14.0], [-3.89, 4.492, 14.009], [-6.79, 7.434, 15.43], [-2.51, 7.115, 15.438], [-8.644, 12.983, 15.525], [-0.943, 1.251, 15.524], [0.26, 6.178, 15.763], [-1.726, 4.156, 15.799], [-5.702, 12.207, 15.808], [-7.695, 10.196, 15.799], [-4.387, 9.006, 16.39], [1.488, 2.864, 16.438], [-11.069, 11.417, 16.483], [-4.951, 5.542, 16.443], [-9.392, 9.875, 18.073], [-3.415, 3.872, 18.06], [-8.09, 12.572, 18.08], [-2.116, 6.602, 18.054], [-7.289, 7.804, 18.05], [-1.353, 1.791, 18.082], [-5.999, 10.517, 18.066], [-0.044, 4.515, 18.069], [-10.995, 11.5, 19.67], [-5.01, 5.442, 19.701], [1.596, 2.911, 19.662], [-4.435, 8.895, 19.678], [-5.701, 12.196, 20.334], [0.295, 6.192, 20.338], [-7.704, 10.19, 20.321], [-1.715, 4.188, 20.342], [-8.526, 13.066, 20.645], [-2.569, 7.012, 20.665], [-0.855, 1.354, 20.659], [-6.894, 7.325, 20.67]]}, "structure_relaxed_in_r2scan": {"lattice_angstrom": [[4.012, 4.012, 0.0], [-12.035, 12.035, 0.0], [-4.246, 3.009, 37.128]], "species": ["Ge", "Ge", "Ge", "Ge", "Hf", "Hf", "Hf", "Hf", "Hf", "Hf", "Hf", "Hf", "P", "P", "P", "Hf", "Hf", "Hf", "Hf", "Ge", "P", "P", "P", "P", "In", "In", "In", "In", "In", "In", "P", "P", "P", "P", "P", "P", "Al", "Al", "Al", "Al", "Al", "Al", "P", "P", "P", "P", "P", "P", "In", "In", "In", "In", "In", "In", "P", "P", "P", "P", "P", "P", "Al", "Al", "Al", "Al", "Al", "Al", "P", "P", "P", "P", "P", "P", "In", "In", "In", "In", "In", "In", "P", "P", "P", "P", "P", "P", "Al", "Al", "Al", "Al", "Al", "Al", "P", "P", "P", "P", "P", "P", "In", "In", "In", "In", "In", "In", "P", "P", "P", "P", "P", "P", "Al", "Al", "Al", "Al", "Al", "Hf", "P", "P", "P", "P", "P", "P", "Hf", "Hf", "Hf", "Hf", "Hf", "Hf", "Hf", "Hf", "Ge", "Ge", "Ge", "Ge", "Ge", "Ge", "Ge", "Ge", "Hf", "Hf", "Hf", "Hf", "Hf", "Hf", "Hf", "Hf", "Ge", "Ge", "Hf", "Hf", "Hf", "Hf", "Ge", "Ge", "Hf", "Hf", "Hf", "Hf", "Hf", "Hf", "Hf", "Hf", "Ge", "Ge", "Ge", "Ge"], "cartesian_positions_angstrom": [[-5.693, 7.396, -15.068], [-7.248, 13.009, -15.042], [-1.282, 6.965, -15.068], [0.319, 1.382, -15.007], [-6.441, 10.19, -14.666], [-4.473, 12.238, -14.645], [1.506, 6.162, -14.667], [-0.539, 4.174, -14.671], [-3.261, 8.986, -13.99], [2.744, 2.991, -14.018], [-3.716, 5.389, -13.976], [-9.741, 11.446, -13.93], [1.031, 4.541, -12.617], [-4.84, 10.575, -12.544], [-8.04, 9.875, -12.554], [-6.024, 7.793, -12.361], [-6.854, 12.514, -12.374], [-0.96, 6.645, -12.402], [0.1, 1.664, -12.31], [-2.07, 3.712, -12.299], [-3.512, 7.195, -12.102], [-1.499, 9.138, -12.022], [-7.562, 15.141, -12.042], [-9.346, 13.338, -11.982], [-6.073, 9.726, -10.005], [2.063, 5.642, -9.954], [-2.036, 5.76, -9.858], [-6.031, 13.439, -9.751], [-6.035, 6.534, -9.709], [2.058, 2.641, -9.648], [0.058, 5.996, -8.336], [-0.004, 2.024, -8.245], [-4.081, 10.026, -8.33], [-8.02, 10.035, -8.322], [-4.002, 5.988, -8.278], [-7.982, 14.064, -8.202], [0.007, 4.025, -6.973], [0.008, 7.988, -7.002], [-3.969, 8.029, -7.002], [-4.02, 12.037, -7.001], [-8.049, 12.031, -6.985], [0.056, 0.023, -6.948], [-6.022, 12.032, -5.696], [-10.005, 12.034, -5.653], [-1.986, 8.02, -5.693], [-6.004, 8.015, -5.713], [2.024, 4.019, -5.685], [-2.006, 4.017, -5.692], [-6.018, 10.03, -4.14], [-6.018, 14.041, -4.14], [-2.006, 6.018, -4.14], [-2.006, 10.03, -4.14], [-10.03, 14.041, -4.14], [2.006, 6.018, -4.14], [-4.012, 10.03, -2.588], [-8.024, 10.03, -2.588], [0.0, 6.018, -2.588], [-4.012, 6.018, -2.588], [-8.024, 14.041, -2.588], [0.0, 2.006, -2.588], [-4.012, 12.035, -1.294], [-8.024, 12.035, -1.294], [0.0, 8.024, -1.294], [-4.012, 8.024, -1.294], [0.0, 0.0, -1.294], [0.0, 4.012, -1.294], [-6.018, 12.035, 0.0], [-10.03, 12.035, 0.0], [-2.006, 8.024, 0.0], [-6.018, 8.024, 0.0], [2.006, 4.012, 0.0], [-2.006, 4.012, 0.0], [-6.018, 10.03, 1.552], [-6.018, 14.041, 1.552], [-2.006, 6.018, 1.552], [-2.006, 10.03, 1.552], [-10.03, 14.041, 1.552], [2.006, 6.018, 1.552], [-4.012, 10.03, 3.104], [-8.024, 10.03, 3.104], [0.0, 6.018, 3.104], [-4.012, 6.018, 3.104], [-8.024, 14.041, 3.104], [0.0, 2.006, 3.104], [-4.012, 12.035, 4.398], [-8.024, 12.035, 4.398], [0.0, 8.024, 4.398], [-4.012, 8.024, 4.398], [0.0, 0.0, 4.398], [0.0, 4.012, 4.398], [-6.006, 12.058, 5.679], [-10.004, 12.111, 5.731], [-2.027, 7.985, 5.686], [-6.036, 7.985, 5.693], [2.018, 4.016, 5.696], [-2.017, 3.99, 5.69], [-6.036, 10.034, 7.169], [-2.115, 9.97, 7.228], [-10.019, 10.066, 7.221], [-2.078, 5.981, 7.238], [-1.916, 1.988, 7.265], [2.045, 2.095, 7.363], [-0.023, 6.024, 8.762], [-4.145, 5.903, 8.767], [-7.977, 9.974, 8.791], [-4.124, 9.861, 8.819], [-7.886, 14.122, 8.89], [0.045, 1.891, 8.878], [-0.519, 3.943, 9.677], [-7.816, 12.047, 9.981], [-3.946, 11.906, 9.972], [-4.24, 7.821, 10.132], [-0.278, 7.958, 10.134], [-10.743, 11.024, 11.248], [-5.845, 12.471, 11.24], [-2.211, 4.023, 11.278], [-6.219, 7.389, 11.523], [-2.323, 7.709, 11.511], [-9.23, 13.131, 11.704], [-0.551, 0.7, 11.717], [-8.005, 8.474, 13.097], [-1.576, 5.808, 13.084], [-1.904, 2.24, 13.118], [-7.458, 11.965, 13.177], [-4.563, 7.356, 13.517], [-2.565, 9.387, 13.485], [-8.846, 15.053, 13.614], [-10.875, 13.095, 13.684], [0.421, 3.912, 14.005], [-5.382, 10.088, 14.008], [-10.037, 10.378, 14.035], [-3.9, 4.523, 14.091], [-6.813, 7.451, 15.422], [-2.505, 7.083, 15.43], [-8.61, 12.998, 15.498], [-0.964, 1.272, 15.538], [0.26, 6.19, 15.796], [-1.733, 4.165, 15.826], [-5.717, 12.232, 15.81], [-7.706, 10.209, 15.814], [-4.372, 8.955, 16.419], [1.522, 2.832, 16.441], [-11.09, 11.463, 16.474], [-5.006, 5.555, 16.469], [-9.44, 9.923, 18.069], [-3.448, 3.908, 18.08], [-8.104, 12.606, 18.081], [-2.091, 6.596, 18.052], [-7.318, 7.823, 18.048], [-1.366, 1.799, 18.115], [-5.991, 10.505, 18.06], [-0.014, 4.486, 18.081], [-11.05, 11.537, 19.697], [-5.053, 5.499, 19.72], [1.631, 2.894, 19.699], [-4.429, 8.877, 19.674], [-5.72, 12.217, 20.315], [0.295, 6.188, 20.339], [-7.725, 10.208, 20.291], [-1.717, 4.188, 20.339], [-8.515, 13.042, 20.685], [-2.557, 7.002, 20.669], [-0.888, 1.394, 20.728], [-6.943, 7.376, 20.669]]}}], "notes_on_the_results": {"why_null": "Values of interface_energy_J_per_m2 and interface_energy_with_no_reservoir_J_per_m2 that aren't known to be sound are left out.", "notes": ["in cell 1 the two interfaces together are rich in the semiconductor's anions, as the search could choose among a face's endings and add atoms; a real contact with fewer to draw on could have another barrier", "the search could add or remove atoms at the chemical potentials given, as if from a reservoir", "along (001) this ordered alloy is a stack of pure planes, and the search tried only three of each face's four endings, so which parent compound's layer meets the contact, and a surplus of up to a plane, may come from that limit or from only a slight preference"]}, "run_times": ["structure search with the learned potential PET-MAD (164 atoms): 846 s on 16 vCPUs (AMD EPYC).", "r²SCAN relaxation of a contact's cell in our DFT code (164 atoms): 459 s on 16 vCPUs (Intel Xeon).", "r²SCAN single point of a contact's cell in our DFT code (164 atoms): 110 s on 32 vCPUs (AMD EPYC).", "r²SCAN single point of the bulk semiconductor in our DFT code (4 atoms): 7 s on 16 vCPUs (Intel Xeon).", "r²SCAN single points of the bulk references in our DFT code, 4 runs (1 to 16 atoms): 6 to 46 s each on 8 vCPUs (AMD EPYC, Intel Xeon).", "r²SCAN single points of the bulk references in our DFT code, 3 runs (1 to 2 atoms): 3 to 6 s each on 16 vCPUs (AMD EPYC)."]}